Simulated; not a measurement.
{"formula": "EuBi2O4At", "space_group": "P4/mmm", "property": "relaxed structure and formation energy", "method": {"name": "r²SCAN", "program": "dft", "known_error": "On oxides and halides in our tests, it missed measured formation enthalpies by 0.07 eV per atom and volumes by 1% on average."}, "notes": ["DFT took every step of the relaxation. No distortion of lower symmetry was looked for, except any that an order of spins or orbitals brings, so the crystal may be unstable against one.", "The values with spin–orbit coupling rest on a further run, with no atom moved and the spins started along c. All the others leave it out. In our tests on four compounds of Pb, formation energies lay 0.12 eV per atom below measured enthalpies on average without the coupling, and 0.03 below with it.", "The hull is built from a list of measured and predicted phases of these elements, in the same method. Most of those were relaxed by a learned potential and then loosely by DFT, which in a few left the potential's cell as it was.", "Our list of phases has no other structure of this formula, so none was compared.", "Nearly all the compounds of At from which the hull is built are copies of like elements' compounds, so a missing competing phase is likelier than usual.", "Astatine has no stable isotope, so this crystal is radioactive.", "r²SCAN can choose the wrong magnetic order in a metal."], "caution": "Some of these results are doubtful; see the notes after them.", "values": {"formation_energy_eV_per_atom": -1.831, "energy_above_hull_meV_per_atom": 0, "band_gap_eV": 0.0, "states_at_fermi_level_per_eV_per_atom": 0.2, "unenhanced_sommerfeld_coefficient_mJ_per_K2_per_mol_of_atoms": 0.48, "density_g_per_cm3": 9.02, "volume_Å3_per_atom": 19.41, "magnetic_order": "antiferromagnetic", "kind_of_order_is_decided_in_this_method": false, "net_moment_μB_per_formula_unit": 0.0, "formation_energy_with_spin_orbit_eV_per_atom": -1.714, "band_gap_with_spin_orbit_eV": 0.0, "states_at_fermi_level_with_spin_orbit_per_eV_per_atom": 0.25, "dimensions_of_bonding": 3, "is_polar": false, "nearest_neighbours_Å": {"Bi–O": 2.25, "Eu–O": 2.44, "Bi–At": 3.74}, "neighbours": {"Eu": "8 O at 2.44 Å [EuO₈ cube]", "Bi": "4 O at 2.25 Å, 4 At at 3.74 Å and 4 Eu at 3.74 Å", "O": "2 Bi at 2.25 Å and 2 Eu at 2.44 Å", "At": "8 Bi at 3.74 Å"}, "shortest_distances_of_other_pairs_Å": {"Eu–Eu": 3.96, "Bi–Bi": 3.96}, "lowest_mixture_of_other_formulas": [{"formula": "Bi4O5At2", "space_group": "P2_1", "share_of_atoms": 0.688, "formation_energy_eV_per_atom": -1.138, "structure_is_by_analogy": true}, {"formula": "Eu2O3", "space_group": "Ia-3", "share_of_atoms": 0.312, "formation_energy_eV_per_atom": -3.137}], "energy_above_that_mixture_meV_per_atom": -69}, "structure": {"cell": {"a": 3.957, "c": 9.921}, "sites": [["Eu", "1a", 0, 0, 0], ["Bi", "2h", 0.5, 0.5, 0.2505], ["O", "4i", 0, 0.5, 0.1434], ["At", "1b", 0, 0, 0.5]], "relaxed_in": "r²SCAN", "before_relaxation": {"source": "a guess, made by putting other elements into another crystal's structure, with its cell estimated from like compounds, by learned potentials and a fit to DFT's volumes", "space_group": "P4/mmm", "cell": {"a": 3.969, "c": 9.866}, "sites": [["Eu", "1a", 0, 0, 0], ["Bi", "2h", 0.5, 0.5, 0.2573], ["O", "4i", 0, 0.5, 0.1461], ["At", "1b", 0, 0, 0.5]]}}, "notes_on_the_results": {"notes": ["The states at the Fermi level are averaged over about 0.1 eV. Its bands overlap so little that this average may be what gives it most of them, so they and the Sommerfeld coefficient are only rough.", "Through its 8 O, Eu shares edges with 4 Eu and 8 Bi. Through its 4 O, Bi shares edges with 4 Eu, and corners with 4 Bi (Bi–O–Bi 123°). That count leaves out At.", "The formation energy is relative to distorted bcc Eu (antiferromagnetic in r²SCAN), rhombohedral Bi, O₂ molecules and solid At₂ (a calculated form, as the solid has never been made).", "The relaxed crystal is itself among the listed phases, one built by analogy with a form of EuBi₂O₄I.", "r²SCAN can make the volume of a compound of divalent Eu 5% too small. It also binds trivalent Eu too weakly, by about 0.6 eV for each Eu atom beyond its usual error, in our test against measurement. Spin–orbit coupling, left out unless a result names it, is strong in At. In our r²SCAN tests it raised four astatides' formation energies by 0.2 eV per At atom, lowered KAtF₄'s by as much, and narrowed the astatides' gaps by up to 0.9 eV.", "Its Eu has a moment of about 6 μB, which marks it as trivalent, or nearly so. The real trivalent ion has no moment in its ground state, since its orbital moment, which is left out here, cancels its spin. r²SCAN also puts its one empty majority-spin 4f level at or just above the Fermi level, which closes any real gap or makes it far too narrow.", "The magnetic order is undecided, since the lowest states are too close to rank with confidence.", "It has no gap, as the valence and conduction bands overlap, by at least 0.03 eV. r²SCAN puts europium's filled 4f states too high, which often closes a gap. In that functional the crystal's electrons nearly fill whole bands, so the real one may well be a semiconductor.", "With spin–orbit coupling it has no gap, as the valence and conduction bands overlap by at least 0.06 eV. Without it there is none, as they overlap by at least 0.03 eV. The two overlaps come from different k-points, so a change in them needn't all be the coupling's."]}, "run_times": {"relaxation_and_ground_state": ["r²SCAN single point, 16 runs (spin-polarised): from 26 s (8 atoms, 64 k-points) to 2.4 min (16 atoms, 75 k-points, light settings) on 4 vCPUs (Intel Xeon), summing to 12 min.", "r²SCAN relaxation, 3 runs (spin-polarised): from 37 s (8 atoms, 588 k-points, 3 steps) to 98 s (16 atoms, 294 k-points, 2 steps) on 16 vCPUs (Intel Xeon), summing to 3.7 min.", "r²SCAN single point with band energies, 4 runs (16 atoms, 294 k-points, spin-polarised): from 55 s (bands at 91 k-points) to 3.1 min (bands at 243 k-points) on 16 vCPUs (Intel Xeon), summing to 7.5 min.", "r²SCAN single point with density of states (16 atoms, 64 k-points, 512-point k-mesh for the density of states, spin-polarised): 54 s on 16 vCPUs (Intel Xeon).", "r²SCAN+SOC single point with density of states (16 atoms, 64 k-points, 512-point k-mesh for the density of states): 7.5 min on 16 vCPUs (Intel Xeon).", "r²SCAN+SOC single point with band energies (16 atoms, 64 k-points, bands at 13 k-points): 6.5 min on 16 vCPUs (Intel Xeon).", "Together these used 7.8 vCPU-hours."]}}